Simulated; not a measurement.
{"formula": "Zn2Fe3VO8", "space_group": "C2/m", "property": "surface energy and band edges", "of": {"face": "(2 0 -1)", "terminations": ["half a plane of V, with Zn at 0.61 Å beneath it as cut", "half a plane of V, with Zn at 0.60 Å beneath it as cut"]}, "method": {"name": "r²SCAN+U (U = 2.5 eV on Fe and 1 eV on V) on a slab", "program": "dft"}, "notes": ["The cut leaves half of one plane on each side, and a face that ends in a whole plane can have very different values.", "The cut breaks 9.7 V–O (2.00 to 2.06 Å) and 6.5 Zn–O (1.97 Å) bonds per nm², for the two new faces together.", "The slab's two sides differ, so its energy and stress are their means, and any pair of numbers is in the order of the terminations.", "In the slab, the orbitals that have a U started from the crystal's own filling. The free atoms were slightly shaken. The outer ions' other fillings weren't searched, and one may lie lower.", "The slab is bare and stoichiometric. A learned potential (PET-OMat) chose its cut and starting positions, from which r²SCAN+U relaxed it.", "The remaining notes are on the crystal's structure and ground state.", "In our tests on oxides, the gap in r²SCAN with a U missed measured ones by 0.5 eV on average, and was about as often too wide as too narrow.", "r²SCAN+U can choose the wrong magnetic order, or give one to a crystal that really has none.", "With a U, an order of the d orbitals can distort a crystal far more than it really does."], "caution": "Some of these results are doubtful; see the notes after them.", "values": {"mean_surface_energy_J_per_m2": null, "ionisation_energy_eV": null, "electron_affinity_eV": null}, "structure": {"cell": {"a": 10.323, "b": 5.95, "c": 5.955, "beta": 124.81}, "sites": [["Zn", "4i", 0.3736, 0, 0.1227], ["Fe", "2a", 0, 0, 0], ["Fe", "4f", 0.25, 0.25, 0.5], ["V", "2c", 0, 0, 0.5], ["O", "4i", 0.238, 0, 0.2571], ["O", "4i", 0.2421, 0, 0.7215], ["O", "8j", 0.0087, 0.2288, 0.2628]], "relaxed_in": "r²SCAN+U (U = 2.5 eV on Fe and 1 eV on V)", "starting_structure": "a guess, made by putting other elements into another crystal's structure, and relaxing or resizing it with learned potentials", "slab": {"atoms": 84, "thickness_A": 14.6, "surface_cell": {"a": 5.95, "b": 10.39, "gamma": 90.0}}}, "ground_state": {"method": "r²SCAN+U", "program": "dft", "energy_above_hull_meV_per_atom": 0, "magnetic_order": "antiferromagnetic", "kind_of_order_is_decided_in_this_method": false}, "notes_on_the_results": {"notes": ["Those differ slightly, which adds to the error of any difference between the runs, and can by itself fail a check.", "The slab, or the cell that it's set against, may not have kept the crystal's state of spins and orbitals. So its figures are unreliable, and none is given as a value.", "The remaining notes are on the crystal's structure and ground state.", "The crystal's structure is within 0.1 Å of space group R-3m.", "The crystal's relaxation began in space group R-3m with 14 atoms in the primitive cell, and didn't keep that symmetry.", "The magnetic order is undecided, since the lowest states are too close to rank with confidence.", "The gap depends on the order: in r²SCAN+U and on the same k-points, another state, with a net moment of 13.0 μB per formula unit, has a gap that is 0.40 eV narrower."], "on_the_method": {"known_error": "None applies, since it gives no value."}}, "run_times": {"this_property": ["The learned potential PET-OMat, first guess at the structure, which DFT may not use (28 atoms): 9 s on 4 vCPUs (AMD EPYC).", "The learned potential PET-OMat, screening and relaxations of candidate slabs, 4 runs: from 80 s (at most 96 atoms, 1 face) to 7.9 min (at most 200 atoms, 6 faces) on 16 vCPUs (AMD EPYC), summing to 18 min.", "r²SCAN+U single point, 14 runs (spin-polarised): from 34 s (28 atoms, 105 k-points) to 46 min (140 atoms, 15 k-points, cell with vacuum) on 16 vCPUs, summing to 2.5 h.", "r²SCAN+U single point (140 atoms, 60 k-points, spin-polarised, cell with vacuum): 2.4 h on 32 vCPUs (Intel Xeon).", "r²SCAN+U relaxation in a fixed cell, 10 runs (spin-polarised): from 2.2 min (28 atoms, 120 k-points, 6 steps) to 53 min (84 atoms, 49 k-points, cell with vacuum, 9 steps) on 16 vCPUs, summing to 2.0 h.", "r²SCAN+U single point with band energies, 2 runs (spin-polarised): 19 s (28 atoms, 64 k-points, bands at 1 k-point) and 13 min (140 atoms, 15 k-points, bands at 22 k-points, cell with vacuum) on 16 vCPUs (AMD EPYC).", "r²SCAN+U single point with band energies (28 atoms, 24 k-points, bands at 1 k-point, spin-polarised): 30 s on 4 vCPUs (AMD EPYC).", "HSE06 single point with band energies (28 atoms, 24 k-points, bands at 2 k-points, spin-polarised): 1.7 min on 16 vCPUs (AMD EPYC).", "HSE06 single point, with its SCF unconverged, 2 runs (84 atoms, 6 k-points, spin-polarised, cell with vacuum): 52 to 64 min each on 32 vCPUs (Intel Xeon).", "HSE06 single point, with its SCF unconverged (56 atoms, 16 k-points, spin-polarised, cell with vacuum): 42 min on 16 vCPUs (Intel Xeon).", "r²SCAN+U single point, 2 runs (spin-polarised, cell with vacuum): 2.1 h (140 atoms, 15 k-points) and 4.4 h (84 atoms, 100 k-points) on 32 vCPUs.", "r²SCAN+U single point (84 atoms, 25 k-points, spin-polarised, cell with vacuum): 3.7 h on 16 vCPUs (Intel Xeon).", "r²SCAN+U single point, out of memory, 3 runs (spin-polarised, cell with vacuum): from 13 s (84 atoms, 25 k-points) to 2.4 min (140 atoms, 50 k-points) on 32 vCPUs (Intel Xeon), summing to 3.0 min.", "r²SCAN+U single point, with its SCF unconverged (84 atoms, 25 k-points, spin-polarised, cell with vacuum): 3.4 h on 16 vCPUs (AMD EPYC).", "r²SCAN+U single point, with its SCF unconverged (84 atoms, 100 k-points, spin-polarised, cell with vacuum): 9.4 h on 32 vCPUs (Intel Xeon).", "HSE06 single point, unfinished (56 atoms, 16 k-points, spin-polarised, cell with vacuum): 20 h on 16 vCPUs (Intel Xeon).", "Together these used 1170 vCPU-hours.", "These runs were for 5 cuts of its faces together."]}}